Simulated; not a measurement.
{"formula": "Ca3P2", "space_group": "C2/m", "property": "Bader charges", "method": {"name": "r²SCAN+rVV10, with Bader's analysis of the density", "program": "our DFT code", "known_error": "In our tests on over 100 crystals, our DFT code's and VASP's mean charges of an element differed by 0.01 e in the median, and by about 0.3 e at most, in perchlorates, where our DFT code's match a calculation with all the electrons."}, "notes": ["Sites are numbered by element in the order of the structure's list, and are given only where an element's atoms differ by 0.05 e or more.", "A Bader charge is not an oxidation state: in a salt it's usually smaller, and in an alloy it also counts how the atoms share the space.", "Our own script averages the atoms' charges, and gives any maximum of the density on a bond between two like atoms of a non-metal or metalloid to those atoms.", "The remaining notes are on the crystal's structure and ground state.", "The gap in r²SCAN+rVV10 is typically 20 to 30% too narrow, by our tests."], "structure": {"cell": {"a": 16.991, "b": 4.459, "c": 10.763, "beta": 98.31}, "sites": [["Ca", "2a", 0, 0, 0], ["Ca", "4i", 0.0278, 0, 0.6596], ["Ca", "4i", 0.2945, 0, 0.3728], ["Ca", "4i", 0.3265, 0, 0.0271], ["Ca", "4i", 0.3705, 0, 0.712], ["P", "4i", 0.1395, 0, 0.4831], ["P", "4i", 0.182, 0, 0.1369], ["P", "4i", 0.4666, 0, 0.186]], "relaxed_in": "r²SCAN+rVV10", "starting_structure": "a calculated one from the Open Quantum Materials Database"}, "values": {"mean_charges_e": {"Ca": 1.41, "P": -2.12}, "charges_of_unlike_sites_e": {"Ca1": 1.47, "Ca2": 1.4, "Ca3": 1.42, "Ca4": 1.39, "Ca5": 1.42}, "mean_basin_volumes_Å3": {"Ca": 15.4, "P": 44.2}}, "ground_state": {"method": "r²SCAN+rVV10", "program": "our DFT code", "energy_above_hull_meV_per_atom": 0, "magnetic_order": "none"}, "run_times": {"this_property": ["Our DFT code, r²SCAN+rVV10 single point with Bader charges (15 atoms, 108 k-points): 13 s on 16 vCPUs (AMD EPYC)."]}}